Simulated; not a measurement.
{"formula": "W3Al4", "space_group": "I4/mmm", "property": "relaxed structure and formation energy", "method": {"name": "r²SCAN", "program": "our DFT code", "known_error": "On alloys and other crystals with few anions or none in our tests, it missed measured formation enthalpies by 0.05 eV per atom and volumes by 1.5% on average. Its competing phases and elements may have used any of our builds. Put on one zero, their energies agreed within 0.13 meV per atom in nine of ten, but about one magnetic run in fifty ended in another state."}, "notes": ["A learned potential took the relaxation's first steps, and DFT finished it. No distortion of lower symmetry was looked for, except any that an order of spins or orbitals brings, so the crystal may be unstable against one.", "The values with spin–orbit coupling rest on a further run, with no atom moved. All the others leave it out. In our tests on six compounds, our DFT code and VASP differed by 0.01 eV per atom on average in the coupling's effect on the formation energy.", "The hull is built from a list of measured and predicted phases of these elements, in the same method. Most of those were relaxed by a learned potential and then loosely by DFT, which in a few left the potential's cell as it was.", "In our tests the cohesive energies of 22 transition metals missed by 0.4 eV per atom on average, and a compound carries its elements' errors in proportion.", "The states at the Fermi level are averaged over about 0.1 eV.", "A label such as W1 counts that element's sites, in the structure's order.", "The formation energy is relative to bcc W and fcc Al.", "Our list of phases has no other structure of this formula, so none was compared."], "values": {"formation_energy_eV_per_atom": -0.048, "energy_above_hull_meV_per_atom": 113, "cohesive_energy_eV_per_atom": 5.52, "band_gap_eV": 0.0, "states_at_fermi_level_per_eV_per_atom": 0.57, "unenhanced_sommerfeld_coefficient_mJ_per_K2_per_mol_of_atoms": 1.34, "density_g_per_cm3": 10.24, "volume_Å3_per_atom": 15.27, "magnetic_order": "none", "formation_energy_with_spin_orbit_eV_per_atom": -0.037, "band_gap_with_spin_orbit_eV": 0.0, "states_at_fermi_level_with_spin_orbit_per_eV_per_atom": 0.6, "dimensions_of_bonding": 3, "is_polar": false, "nearest_neighbours_Å": {"W–W": 2.67, "W–Al": 2.69}, "neighbours": {"W1": "10 Al (8 at 2.69 and 2 at 2.95 Å) and 4 W at 3.22 Å", "W2": "8 W (4 at 2.67 and 4 at 3.22 Å) and 6 Al (4 at 2.73, 1 at 2.89 and 1 at 3.02 Å)", "Al1": "6 W (4 at 2.73, 1 at 2.89 and 1 at 2.95 Å) and 8 Al (4 at 2.74 and 4 at 3.22 Å)", "Al2": "5 W (4 at 2.69 and 1 at 3.02 Å) and 5 Al (4 at 2.74 and 1 at 2.87 Å)"}, "lowest_mixture_of_other_formulas": [{"formula": "W3Al8", "space_group": "C2/m", "share_of_atoms": 0.673, "formation_energy_eV_per_atom": -0.2, "structure_is_by_analogy": true}, {"formula": "W3Al", "space_group": "Pm-3n", "share_of_atoms": 0.327, "formation_energy_eV_per_atom": -0.082, "structure_is_by_analogy": true}], "energy_above_that_mixture_meV_per_atom": 113}, "structure": {"cell": {"a": 3.223, "c": 20.59}, "sites": [["W", "2a", 0, 0, 0], ["W", "4e", 0, 0, 0.2837], ["Al", "4e", 0, 0, 0.1435], ["Al", "4e", 0, 0, 0.4304]], "relaxed_in": "r²SCAN", "before_relaxation": {"source": "a calculated one from the Alexandria database", "space_group": "I4/mmm", "cell": {"a": 3.251, "c": 20.583}, "sites": [["W", "2a", 0, 0, 0], ["W", "4e", 0, 0, 0.2837], ["Al", "4e", 0, 0, 0.1429], ["Al", "4e", 0, 0, 0.4311]]}}, "notes_on_the_results": {"notes": ["No lower state came from starting with parallel or opposed spins."]}, "run_times": {"relaxation_and_ground_state": ["The learned potential PET-MAD, first guess at the structure, which DFT may not use (7 atoms): 19 s on 4 vCPUs (AMD EPYC).", "Our DFT code, r²SCAN single point, 10 runs: from 5 s (7 atoms, 288 k-points, light settings) to 33 s (14 atoms, 144 k-points, spin-polarised, light settings) on 4 vCPUs (Intel Xeon), summing to 2.4 min.", "Our DFT code, r²SCAN relaxation (7 atoms, 400 k-points, 7 steps): 13 s on 4 vCPUs (Intel Xeon 6975P-C).", "Our DFT code, r²SCAN single point with band energies (7 atoms, 400 k-points, bands at 198 k-points): 8 s on 4 vCPUs (AMD EPYC 9R45).", "Our DFT code, r²SCAN single point with density of states (7 atoms, 243 k-points, 1,944-point k-mesh for the density of states): 13 s on 4 vCPUs (Intel Xeon Platinum 8375C).", "Our DFT code, r²SCAN+SOC single point with density of states (7 atoms, 243 k-points, 1,944-point k-mesh for the density of states): 27 s on 4 vCPUs (Intel Xeon Platinum 8488C).", "Together these used 15 vCPU-minutes."]}}